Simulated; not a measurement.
{"formula": "La3Y4S8", "space_group": "C2/m", "property": "Bader charges", "method": {"name": "r²SCAN, with Bader's analysis of the density", "program": "our DFT code", "known_error": "In our tests on over 100 crystals, our DFT code's and VASP's mean charges of an element differed by 0.01 e in the median, and by about 0.3 e at most, in perchlorates, where our DFT code's match a calculation with all the electrons."}, "notes": ["Sites are numbered by element in the order of the structure's list, and are given only where an element's atoms differ by 0.05 e or more.", "A Bader charge is not an oxidation state: in a salt it's usually smaller, and in an alloy it also counts how the atoms share the space.", "Our own script averages the atoms' charges, and gives any maximum of the density on a bond between two like atoms of a non-metal or metalloid to those atoms.", "Electrons between the atoms, as in an electride, count as an atom's unless the density has a maximum there."], "values": {"mean_charges_e": {"La": 1.64, "Y": 1.84, "S": -1.54}, "charges_of_unlike_sites_e": {"Y1": 1.85, "Y2": 1.9, "Y3": 1.81, "S1": -1.65, "S2": -1.5, "S3": -1.53, "S4": -1.47}, "mean_basin_volumes_Å3": {"La": 21.6, "Y": 15.7, "S": 30.0}}, "structure": {"cell": {"a": 11.382, "b": 11.391, "c": 7.998, "beta": 134.56}, "sites": [["La", "2a", 0, 0, 0], ["La", "4e", 0.25, 0.25, 0], ["Y", "2b", 0, 0.5, 0], ["Y", "2d", 0, 0.5, 0.5], ["Y", "4f", 0.25, 0.25, 0.5], ["S", "4g", 0, 0.2568, 0], ["S", "4h", 0, 0.2569, 0.5], ["S", "4i", 0.2618, 0, 0.5125], ["S", "4i", 0.2652, 0, 0.0164]], "relaxed_in": "r²SCAN", "starting_structure": "a calculated one from the Alexandria database"}, "ground_state": {"method": "r²SCAN", "program": "our DFT code", "energy_above_hull_meV_per_atom": 41, "magnetic_order": "none"}, "run_times": {"this_property": ["Our DFT code, r²SCAN single point with Bader charges (15 atoms, 252 k-points): 21 s on 16 vCPUs (AMD EPYC)."]}}